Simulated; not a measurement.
{"material": "amorphous Zn₆₄Sn₃₁Ga₅ oxide", "nominal_atomic_percent": {"Ga": 2.14, "O": 57.17, "Sn": 13.28, "Zn": 27.41}, "how_its_cells_were_made": "The learned potential PET-MAD-S 1.6 cooled 6 melts of about 98 atoms (starting temperature 3200 to 3600 K) at 69 to 220 K/ps, with its pressure corrected to DFT's, to 45% of their starting temperature, and then to 300 K in a few ps. VASP, in r²SCAN+rVV10 without spin, then relaxed each glass's atoms and volume at 0 K. Springs kept the hot anions from pairing. So fast a quench leaves more disorder than a real glass has, and the composition may really crystallise or unmix.", "cell": "Number 4 of 6. One cell's values scatter about the glass's.", "atoms_in_the_cell": {"Ga": 2, "O": 56, "Sn": 13, "Zn": 27}, "structure": {"method": "A learned potential's quench, last relaxed in r²SCAN+rVV10 by our DFT code.", "cubic_cell_side_angstrom": 10.566, "positions_angstrom": {"Ga": [[4.26, 8.56, 1.12], [2.95, 2.42, 0.12]], "O": [[8.81, 5.53, 6.46], [2.81, 2.7, 4.63], [9.76, 3.68, 1.15], [5.75, 5.42, 8.5], [8.47, 9.25, 2.12], [0.73, 8.66, 2.98], [7.58, 1.49, 1.29], [2.98, 0.54, 2.92], [4.55, 1.18, 6.45], [0.2, 3.21, 3.78], [7.84, 7.82, 8.38], [8.62, 4.39, 8.95], [3.04, 6.05, 8.33], [1.7, 0.63, 7.96], [4.61, 2.19, 0.94], [1.48, 6.1, 0.63], [3.65, 2.89, 9.06], [9.37, 6.95, 0.72], [6.86, 4.27, 0.57], [6.58, 2.17, 9.35], [0.33, 0.42, 4.97], [9.73, 2.64, 6.86], [0.74, 7.77, 5.71], [3.6, 6.84, 5.3], [3.97, 4.29, 6.54], [5.5, 9.07, 4.51], [6.43, 6.53, 2.61], [2.72, 9.68, 5.53], [6.54, 3.05, 6.22], [1.83, 8.54, 8.26], [4.93, 8.11, 7.44], [5.39, 1.7, 3.76], [8.36, 0.77, 4.29], [2.06, 3.37, 1.44], [6.19, 6.14, 5.54], [6.68, 10.21, 7.28], [1.17, 4.79, 6.4], [3.77, 7.56, 2.62], [1.84, 0.96, 0.25], [5.3, 7.85, 10.34], [0.9, 3.61, 8.93], [4.23, 4.99, 0.63], [8.13, 3.45, 4.05], [8.77, 8.62, 5.02], [4.6, 4.31, 3.48], [10.37, 0.52, 2.1], [7.29, 10.01, 10.14], [0.09, 6.42, 8.47], [9.4, 6.3, 3.35], [9.87, 10.11, 7.44], [2.5, 8.83, 0.52], [1.64, 5.9, 3.34], [5.29, 9.99, 1.59], [4.65, 10.48, 9.33], [9.44, 1.52, 9.91], [10.38, 9.38, 10.21]], "Sn": [[4.75, 2.95, 5.28], [1.03, 9.61, 6.6], [8.23, 3.07, 10.44], [4.66, 6.15, 6.91], [5.22, 7.16, 4.05], [5.85, 0.79, 0.22], [8.99, 10.52, 0.6], [6.12, 8.95, 8.82], [0.3, 6.89, 2.07], [10.16, 4.55, 7.67], [1.68, 9.97, 9.63], [9.58, 2.16, 4.97], [9.6, 9.83, 3.68]], "Zn": [[5.39, 3.79, 9.78], [3.02, 5.42, 2.03], [0.72, 4.38, 0.11], [7.38, 4.6, 5.48], [10.31, 1.34, 8.21], [3.65, 1.17, 8.1], [7.59, 5.9, 8.22], [2.31, 0.85, 4.69], [7.93, 7.37, 1.95], [7.17, 1.9, 3.18], [2.56, 4.04, 7.88], [1.7, 10.15, 1.93], [2.24, 7.83, 4.27], [4.8, 10.44, 3.4], [0.51, 2.32, 2.0], [9.49, 7.7, 9.47], [1.7, 4.33, 4.58], [1.61, 6.63, 6.96], [9.28, 4.44, 2.88], [5.76, 4.76, 2.0], [1.72, 6.97, 9.53], [3.74, 2.51, 2.72], [6.46, 1.56, 7.43], [8.26, 9.31, 6.72], [4.74, 9.7, 6.19], [9.54, 6.88, 5.26], [4.48, 6.24, 9.82]]}}, "density": {"method": "The volume that VASP's r²SCAN+rVV10 gave after the learned potential's quench.", "known_error": "It was 4% from the measured density (root mean square) in 45 oxide glasses and dense films.", "g_per_cm3": 6.12}, "thermal_conductivity": {"method": "Calculated by the harmonic theory of Allen and Feldman, in r²SCAN+rVV10 without spin, by our plane-wave PAW DFT code. That relaxed the cell's atoms again at its volume, to 0.003 eV/Å, and found its force constants by perturbation theory, at 500 eV and Γ. They were interpolated to 4×4×4 wavevectors, with the long-ranged forces of the Born charges. A mode's diffusivity sums its couplings to the others by the heat flux, and we gave that sum's delta function a Gaussian's standard deviation of 1 meV, which is four spacings of the lower half of the modes. The modes have Bose–Einstein statistics, and the structure is frozen at every temperature. Anharmonicity, the long free paths of sound waves, any electrons' heat and a film's interfaces are left out.", "known_error": "It usually reads low, and it failed its check on films. For about 55 bulk oxide glasses at room temperature, it gave a median 0.8 of the measured value, and 0.65 to 1.1 for eight in ten. About a quarter of those were measured as diffusivities, which we multiplied by our own heat capacities. For 19 oxide and nitride films the median was 0.8 too, but that range was 0.5 to 1.6, and it predicted the changes between one laboratory's films no better than assuming none. In–Zn and In–Ga–Zn oxides read 0.45 to 0.75, and no oxide of Hf or Zr could be checked. Other temperatures are nearly unchecked, and the cold values can be much lower still, as Si₃N₄'s was at 100 K.", "at_300_k_w_per_m_k": 0.785, "along_x_y_and_z_at_300_k_w_per_m_k": [0.737, 0.794, 0.823], "by_temperature_w_per_m_k": {"100 K": 0.449, "150 K": 0.586, "200 K": 0.678, "250 K": 0.741, "300 K": 0.785, "400 K": 0.838, "500 K": 0.867, "600 K": 0.884}}, "dielectric_response": {"method": "Perturbation theory in r²SCAN+rVV10 by our DFT code, on a shifted 2×2×2 mesh, with the ions' part from the harmonic modes at Γ. One soft mode can dominate that part in a cell.", "known_error": "These weren't themselves checked against measurements. In 356 oxide cells both constants were a median 2% above those of a method in VASP, whose static constant erred by about 25% against measured oxides. That one was 1.6 to 1.8 times too high for five of nine films with much La or Zr, and only 0.4 to 0.6 of the four highest measured constants, those of Nb₂O₅, SrTa₂O₆, LaLuO₃ and a bismuth borate.", "electronic_dielectric_constant": 4.19, "static_dielectric_constant": 14.1, "mean_born_charges_e": {"Ga": 2.86, "O": -2.06, "Sn": 3.92, "Zn": 2.18}}, "notes_on_the_results": {"remarks": ["1 of the 6 melts showed Bragg peaks at first, and ended amorphous only when cooled again, faster."]}, "run_times": ["r²SCAN+rVV10 relaxation, perturbation theory with a field and Allen–Feldman sums in our DFT code (98 atoms): 618 s on 16 vCPUs (AMD EPYC)."]}